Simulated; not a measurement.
{"reaction": "[ZnH(OiPr)]2 → 2 ZnH(OiPr)", "what": "Splitting the dimer of hydrido(isopropoxo)zinc, in the gas", "ligands": {"OiPr": "isopropoxo"}, "about": "Each species is calculated as one uncharged molecule in vacuum, in its lowest form found, whatever its form in a real solid, liquid or vapour. Molecules are chosen to fill series, and some have never been made.", "series": ["Splitting the dimer of Zn(OiPr)Z, in the gas", "Splitting the dimer of ZnHZ, in the gas"], "method": {"program": "The DFT code, in Gaussian basis sets, with all electrons and scalar relativity (X2C).", "structures": "Shapes, conformers and spins were searched with the learned potential OrbMol-v2. The lowest few of each spin were then relaxed in PBE0-D3(BJ), which also gave the harmonic vibrations. That used x2c-TZVPPall on C and H, and the energies' basis on other atoms.", "energies": "Single points on those structures, each with a search for lower electronic states, in x2c-TZVPPall (quadruple zeta from K on) with added diffuse functions, and with no counterpoise correction. Open shells are unrestricted, and so is a singlet where that lowers it. Each species has the spin that is lowest in ωB97M-V, which is the main method. ωB97M(2) is a double hybrid.", "CCSD(T)": "On restricted Hartree–Fock orbitals, in x2c-TZVPPall, plus MP2's change on going to x2c-QZVPPall with added diffuse functions. Hf to Hg instead have cc-pwCVTZ-PP and cc-pwCVQZ-PP, with core potentials. The valence is correlated, with any shells just under it, and the rest is frozen. It isn't extrapolated to a complete basis.", "thermal_terms": "An ideal gas at 1 bar, of rigid rotors with PBE0-D3(BJ)'s unscaled harmonic vibrations. The entropy of modes under about 100 cm⁻¹ is damped by Grimme's formula. Only one conformer counts, so entropies and free energies of floppy molecules are rough. All the methods share these terms, and the spin–orbit shift.", "charges_and_bond_orders": "Intrinsic charges and spin populations come from the DFT code's own form of intrinsic atomic orbitals, and bond orders are Wiberg–Mayer indices in similar orbitals.", "spin_orbit_coupling": "Only degenerate radicals' first-order lowering is counted, from their PBE0 orbitals, or for a free atom from the DFT code's built-in PBE atom."}, "check_against_measurements": "This reaction counts as unchecked, as the check had too few cases like it. On 20 measured enthalpies of splitting dimers (halides of Li, Na, K, Al, Ga, In, Sn and Fe, and Al2Me6), ωB97M-V is off by a mean of 5 kJ/mol (3.1%), and passes the marks that were set beforehand.", "check_of_the_search": "Of 139 random reactions that were searched again, with 2.5 times the effort and other random starts, 0 of 263 species and 2 of 32 saddles came out over 4 kJ/mol lower. The largest fall in a barrier was 41 kJ/mol (13%). The reaction enthalpies moved by a mean of 0.1 kJ/mol (0.04%). That leaves out 1 whose repeat hadn't ended.", "products_less_reactants": {"enthalpy_at_298_K_kJ_per_mol": {"ωB97M-V": 166.8, "PBE0-D3(BJ)": 160.9, "r²SCAN-D4": 164.9, "ωB97M(2)": 169.8, "CCSD(T)": 184.8}, "agreement": "The 5 values agree on its sign. They span 24 kJ/mol, or 14% of ωB97M-V's.", "its_parts_kJ_per_mol": {"ωB97M-V electronic energy": 171.9, "spin–orbit shift": 0.0, "PBE0-D3(BJ) zero-point energy": -3.3, "heating to 298 K": -1.8}, "PBE0-D3(BJ)_entropy_at_298_K_J_per_mol_K": 173, "ωB97M-V_Gibbs_energy_at_1_bar_kJ_per_mol": {"298 K": 115, "500 K": 78, "700 K": 42}, "D3(BJ)_dispersion's_part_of_PBE0's_value_kJ_per_mol": 15.8}, "ceilings_on_the_rate": {"method": "A rough ceiling, as no path was searched: the equilibrium constant, times the rate at which the two products would rejoin if every collision of hard spheres 5 Å across did so, and at most kT/h. A barrier to rejoining, a change of spin or the need to line up makes the real rate lower, perhaps by powers of ten. It's the forward rate alone, in the high-pressure limit, so a small molecule at a reactor's pressure can be far slower, and a surface far faster. The rates aren't checked against measurements, and an error of 10 kJ/mol changes one 8-fold at 300 °C. The methods share their entropies, whose error can be tenfold too, and isn't in the spread.", "200 °C": {"log10_of_the_rate_per_s": {"ωB97M-V": 0.2, "PBE0-D3(BJ)": 0.9, "r²SCAN-D4": 0.4, "ωB97M(2)": -0.1, "CCSD(T)": -1.8}, "spread_across_methods_in_powers_of_ten": 2.6, "in_ωB97M-V": {"set_by": "the products' parting", "ΔH_kJ_per_mol": 164, "log10_of_the_prefactor_of_exp(−ΔH/RT)_per_s": 18.3}}, "300 °C": {"log10_of_the_rate_per_s": {"ωB97M-V": 3.4, "PBE0-D3(BJ)": 4.0, "r²SCAN-D4": 3.6, "ωB97M(2)": 3.1, "CCSD(T)": 1.8}, "spread_across_methods_in_powers_of_ten": 2.2, "in_ωB97M-V": {"set_by": "the products' parting", "ΔH_kJ_per_mol": 162, "log10_of_the_prefactor_of_exp(−ΔH/RT)_per_s": 18.2}}, "400 °C": {"log10_of_the_rate_per_s": {"ωB97M-V": 5.7, "PBE0-D3(BJ)": 6.1, "r²SCAN-D4": 5.8, "ωB97M(2)": 5.4, "CCSD(T)": 4.3}, "spread_across_methods_in_powers_of_ten": 1.9, "in_ωB97M-V": {"set_by": "the products' parting", "ΔH_kJ_per_mol": 160, "log10_of_the_prefactor_of_exp(−ΔH/RT)_per_s": 18.1}}}, "species": [{"species": "[ZnH(OiPr)]2", "name": "hydrido(isopropoxo)zinc dimer", "formula": "C6H16O2Zn2", "spin": "singlet", "starts_relaxed": {"by the learned potential": 64, "by DFT, until clearly higher": 3}, "in_PBE0-D3(BJ)": {"bonds_to_the_centre": [{"ligand": "H", "count": 2, "distances_Å": {"Zn–H": 1.518}, "bond_order": 0.66, "relaxed_force_constant_N_per_m": 223, "ligand's_intrinsic_charge_e": -0.48}, {"ligand": "OiPr", "count": 2, "binds": "bridging", "distances_Å": {"Zn–O": [1.933, 1.941]}, "sum_of_those_bonds'_orders": 0.4, "ligand's_intrinsic_charge_e": -0.78}], "angles_degrees": {"H–Zn–O": [137, 142], "O–Zn–O": [81]}, "distance_between_the_centres_Å": 2.953, "bond_order_between_the_centres": 0.0, "centre's_charge_e": {"intrinsic": 1.25, "Bader": 1.01}, "dipole_moment_D": 0.09, "highest_filled_level_eV": -7.6, "orbital_gap_eV": 7.37, "zero_point_energy_kJ_per_mol": 550.4, "entropy_at_298_K_J_per_mol_K": 525, "strongest_harmonic_infrared_bands_[cm⁻¹,km/mol]": [[439, 295], [1005, 208], [1166, 303], [1953, 245], [3119, 112]], "atoms_Å": "Zn 0.000 0.000 0.000; H 1.096 -0.369 -0.984; C -3.292 -2.446 0.867; C -1.789 -2.278 0.962; C -1.226 -2.911 2.219; O -1.454 -0.906 0.913; H -3.780 -1.975 1.726; H -3.569 -3.502 0.858; H -3.674 -1.981 -0.043; H -1.329 -2.762 0.091; H -1.438 -3.982 2.250; H -1.671 -2.450 3.105; H -0.144 -2.775 2.267; Zn -2.108 0.558 1.992; H -3.134 0.902 3.057; C 1.086 2.852 1.803; C -0.253 2.817 1.093; C -0.178 3.435 -0.288; O -0.722 1.487 1.001; H 1.832 2.297 1.227; H 1.442 3.877 1.922; H 1.008 2.398 2.793; H -0.980 3.384 1.690; H 0.141 4.478 -0.235; H 0.543 2.892 -0.906; H -1.151 3.397 -0.780"}}, {"species": "ZnH(OiPr)", "name": "hydrido(isopropoxo)zinc", "formula": "C3H8OZn", "spin": "singlet", "starts_relaxed": {"by the learned potential": 32, "by DFT, until clearly higher": 2}, "in_PBE0-D3(BJ)": {"bonds_to_the_centre": [{"ligand": "H", "count": 1, "distances_Å": {"Zn–H": 1.497}, "bond_order": 0.67, "relaxed_force_constant_N_per_m": 242, "ligand's_intrinsic_charge_e": -0.44}, {"ligand": "OiPr", "count": 1, "distances_Å": {"Zn–O": 1.765}, "bond_order": 0.38, "relaxed_force_constant_N_per_m": 340, "ligand's_intrinsic_charge_e": -0.75}], "angles_degrees": {"H–Zn–O": [175]}, "centre's_charge_e": {"intrinsic": 1.2, "Bader": 0.94}, "dipole_moment_D": 0.97, "highest_filled_level_eV": -7.35, "orbital_gap_eV": 6.9, "zero_point_energy_kJ_per_mol": 273.6, "entropy_at_298_K_J_per_mol_K": 349, "strongest_harmonic_infrared_bands_[cm⁻¹,km/mol]": [[494, 72], [1017, 63], [1201, 162], [2038, 100], [3104, 79]], "atoms_Å": "Zn 0.000 0.000 0.000; H 0.999 0.148 1.104; C -0.254 -1.237 -3.101; C -1.455 -1.051 -2.191; C -1.842 -2.352 -1.508; O -1.237 -0.028 -1.258; H -0.456 -1.968 -3.888; H 0.018 -0.290 -3.569; H 0.606 -1.597 -2.525; H -2.304 -0.727 -2.810; H -2.695 -2.195 -0.848; H -2.102 -3.125 -2.235; H -1.005 -2.727 -0.907"}}], "notes_on_the_results": {"remarks": ["The dimer is bridged by 2 OiPr."]}, "run_times": ["search over shapes, conformers and spins, with the learned potential OrbMol-v2, 2 runs (13 to 26 atoms): 80 to 145 s each on 4 vCPUs (AMD EPYC, Intel Xeon).", "PBE0-D3(BJ) relaxations and vibrations, in the DFT code (26 atoms): 393 s on 16 vCPUs (AMD EPYC).", "single points in four functionals, with PBE0's charges and bond orders, in the DFT code (26 atoms): 148 s on 16 vCPUs (AMD EPYC).", "PBE0-D3(BJ) relaxations and vibrations, in the DFT code (13 atoms): 184 s on 4 vCPUs (AMD EPYC).", "single points in four functionals, with PBE0's charges and bond orders, in the DFT code (13 atoms): 117 s on 4 vCPUs (AMD EPYC).", "CCSD(T) in a triple-zeta basis, and MP2 in a quadruple-zeta one, in the DFT code (26 atoms): 37 s on one H200.", "CCSD(T) in a triple-zeta basis, and MP2 in a quadruple-zeta one, in the DFT code (13 atoms): 78 s on 16 vCPUs (AMD EPYC)."]}